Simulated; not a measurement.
{"formula": "Mg2NiSn2", "space_group": "I4_1/amd", "property": "Bader charges", "method": {"name": "r²SCAN, with Bader's analysis of the density", "program": "our DFT code", "known_error": "In our tests on over 100 crystals, our DFT code's and VASP's mean charges of an element differed by 0.01 e in the median, and by about 0.3 e at most, in perchlorates, where our DFT code's match a calculation with all the electrons."}, "notes": ["A Bader charge is not an oxidation state: in a salt it's usually smaller, and in an alloy it also counts how the atoms share the space.", "Our own script averages the atoms' charges, and gives any maximum of the density on a bond between two like atoms of a non-metal or metalloid to those atoms.", "Electrons between the atoms, as in an electride, count as an atom's unless the density has a maximum there.", "The values leave out spin–orbit coupling.", "The remaining notes are on the crystal's structure and ground state.", "r²SCAN puts grey tin, the reference for Sn, about 0.1 eV per atom too far below white tin, the metal (against the real difference in Mehl et al., arXiv:2010.07168). So a metal's formation energy can be about 0.1 eV too high for each Sn atom, as our fit to measured intermetallics also finds, with a wide scatter. That changes its energy above the hull only where elemental Sn is a competing phase."], "structure": {"origin_choice": 2, "cell": {"a": 4.309, "c": 22.579}, "sites": [["Mg", "8e", 0, 0.25, 0.1995], ["Ni", "4a", 0, 0.75, 0.125], ["Sn", "8e", 0, 0.25, 0.0662]], "relaxed_in": "r²SCAN", "starting_structure": "a calculated one from the Alexandria database"}, "values": {"mean_charges_e": {"Mg": 1.5, "Ni": -1.15, "Sn": -0.92}, "mean_basin_volumes_Å3": {"Mg": 7.3, "Ni": 20.1, "Sn": 35.0}}, "ground_state": {"method": "r²SCAN", "program": "our DFT code", "energy_above_hull_meV_per_atom": 81, "magnetic_order": "none"}, "run_times": {"this_property": ["Our DFT code, r²SCAN single point with Bader charges (10 atoms, 512 k-points): 44 s on 4 vCPUs (Intel Xeon)."]}}